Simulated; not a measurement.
{"formula": "Co4Ga3Al", "space_group": "P4/mmm", "property": "Raman spectrum", "method": {"name": "harmonic modes at Γ, from force constants by displacements in r²SCAN", "program": "The DFT code, with our own scripts for the modes and their symmetries", "known_error": "In our tests on 8 metals, half of 23 measured Raman lines were met within 2.1%, but three were 13 to 15% off."}, "notes": ["The lines' areas aren't calculated.", "Scattering by magnons is left out.", "The k-points can move a metal's low modes far: in our tests a denser mesh raised one by half in one metal, and made a large imaginary one real in another.", "The remaining notes are on the crystal's structure and ground state.", "r²SCAN can give a metal moments that are too large, or that the real one lacks, and can choose the wrong order."], "caution": "Some of these results are doubtful; see the notes after them.", "structure": {"cell": {"a": 2.872, "c": 11.195}, "sites": [["Co", "2g", 0, 0, 0.1257], ["Co", "2g", 0, 0, 0.3747], ["Ga", "1c", 0.5, 0.5, 0], ["Ga", "2h", 0.5, 0.5, 0.2513], ["Al", "1d", 0.5, 0.5, 0.5]], "relaxed_in": "r²SCAN", "starting_structure": "a calculated one from the Alexandria database"}, "values": {"lines_allowed_by_symmetry": 6, "strongest_line_cm-1": null, "strongest_line_percent_of_area": null, "strongest_line_efficiency_1e-9_per_cm_per_sr": null, "total_efficiency_1e-9_per_cm_per_sr": null, "lines": [{"frequency_cm-1": 105, "symmetry": "Eg", "kinetic_energy_and_motion": "Ga 54%, Co 46%"}, {"frequency_cm-1": 162, "symmetry": "A1g", "kinetic_energy_and_motion": "Ga 52%, Co 48%"}, {"frequency_cm-1": 187, "symmetry": "Eg", "kinetic_energy_and_motion": "Co 97%"}, {"frequency_cm-1": 234, "symmetry": "Eg", "kinetic_energy_and_motion": "Co 57%, Ga 43%"}, {"frequency_cm-1": 251, "symmetry": "A1g", "kinetic_energy_and_motion": "Co 97%"}, {"frequency_cm-1": 271, "symmetry": "A1g", "kinetic_energy_and_motion": "Co 55%, Ga 45%"}], "optical_modes_by_where_symmetry_allows_them": {"Raman": "3A1g + 3Eg", "infrared": "4A2u + 4Eu"}}, "ground_state": {"method": "r²SCAN", "program": "dft", "energy_above_hull_meV_per_atom": 0, "magnetic_order": "antiferromagnetic"}, "notes_on_the_results": {"notes": ["In r²SCAN the crystal has no gap, so any laser would be in resonance.", "A separate calculation of its harmonic spectrum, by frozen waves, found no imaginary mode at its own wavevectors."]}, "run_times": {"this_property": ["r²SCAN finite-difference Γ-point phonons with their ground state (8 atoms, 864 k-points, spin-polarised): 8.7 min on 16 vCPUs (AMD EPYC)."]}}